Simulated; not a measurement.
{"formula": "N2O4", "space_group": "Im-3", "property": "spin–orbit splittings at the band edges", "method": {"name": "r²SCAN with spin–orbit coupling", "program": "dft", "known_error": "In our tests on 11 semiconductors with no atom heavier than tellurium, r²SCAN's split-off energies were typically 5% under the measured ones (in Carrier and Wei, arXiv:cond-mat/0403409), while its gaps are usually too narrow, and its spin splittings have had only one test against measurement (Sakano et al., arXiv:1205.3005)."}, "notes": ["The bands, and so the gap, were made self-consistent with spin–orbit coupling, with no atom moved.", "The crystal has an inversion, which with time reversal keeps every level twofold, so no band's spins are split.", "The remaining notes are on the crystal's structure and ground state.", "In a crystal of molecules, the gap in r²SCAN+rVV10 was typically 35 to 45% narrower than by G₀W₀ in our tests."], "values": {"r²SCAN_gap_without_the_coupling_eV": 3.13, "r²SCAN_gap_with_the_coupling_eV": 3.13, "valence_top_at": "H", "conduction_bottom_at": "H", "valence_spin_splitting_meV": 0, "valence_spin_splitting_coefficient_α_eV_Å": 0, "conduction_split_off_energy_eV": 0.005, "conduction_spin_splitting_meV": 0, "conduction_spin_splitting_coefficient_α_eV_Å": 0}, "structure": {"cell": {"a": 7.6}, "sites": [["N", "12d", 0.3821, 0, 0], ["O", "24g", 0, 0.144, 0.3219]], "relaxed_in": "r²SCAN+rVV10", "starting_structure": "a measured one from the Crystallography Open Database"}, "ground_state": {"method": "r²SCAN+rVV10", "program": "dft", "energy_above_hull_meV_per_atom": 0, "magnetic_order": "none"}, "notes_on_the_results": {"notes": ["Without the coupling, the conduction edge at H is a threefold level. With it, the edge there is fourfold, counting spins, and a twofold level lies 4.5 meV higher, which is the split-off energy.", "Without the coupling, the valence edge isn't a threefold level that lies clear of the other bands, so it gets no split-off energy.", "The remaining notes are on the crystal's structure and ground state.", "Its volume ends 6% smaller than in the measured structure from which it began. The calculation leaves out thermal and zero-point expansion."]}, "run_times": {"this_property": ["r²SCAN single point, 2 runs (18 atoms): 4 s (4×4×4 k-mesh) and 8 s (6×6×6 k-mesh) on 4 vCPUs.", "r²SCAN single point with band energies, 2 runs (18 atoms, 4×4×4 k-mesh): 6 s (bands at 2 k-points) and 8 s (bands at 23 k-points) on 4 vCPUs (Intel Xeon).", "r²SCAN+SOC single point with band energies (18 atoms, 4×4×4 k-mesh, with a search for the band edges over many further k-points): 9 s on 16 vCPUs (AMD EPYC).", "Together these used 4.1 vCPU-minutes."]}}